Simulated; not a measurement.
{"material": "amorphous P₀.₇Ti₀.₃O₂.₃₅ on 4H-SiC", "family": "amorphous insulators on GaN and silicon carbide", "design": {"channel": "4H-SiC", "host": "P", "guest": "Ti", "share": 0.3, "nitrogen": 0}, "what": "one cell of amorphous P₀.₇Ti₀.₃O₂.₃₅", "formula": "Ti10O75P22", "method": "Quenched from the melt with the learned potential PET-MAD, which also gave the vibrations, and relaxed with its cell in r²SCAN (our DFT code). The gap with vibrations is from one snapshot, so its difference from the gap at rest is noisy. A gap is at Γ. It passes over one filled level for every 20 anions, and up to as many empty ones that are spread over fewer than ten atoms. The optical permittivity is from r²SCAN in VASP.", "check_against_measurements": {"summary": "Barriers for holes were compared with 18 photoemission values from three groups, mostly of simple oxides on GaN. A change of insulator within one group's values was 0.63 eV off, against 1.03 eV for predicting no change, but among the metal oxides alone it was hardly better than predicting no change. Barriers for electrons failed the same check (1.6 eV off, no better than no change), and oxynitrides, the interface's own dipole and the other properties are unchecked.", "properties": {"barrier for holes": {"bar": "missed, with an error in a change of 0.63 eV, where 0.5 was allowed and predicting no change gives 1.03", "least_change_taken_as_resolved": "0.65 eV"}}, "failed": {"barrier for electrons": "an error in a change of 1.63 eV, against a bar of 0.50 and 1.60 for predicting no change"}}, "known_limit": "Against 12 measured cases on GaN and SiC, ten of this method's conduction edges were within about 0.8 eV, as often high as low. MgO's was about 3 eV too low, and that of an oxide of Al and Ti 1.5 eV too high. So a change in the barrier for electrons between insulators was no better than predicting none.", "caveats": ["By our own rule, a cell is partly crystallised if its cations' strongest Bragg peak is over half a perfect crystal's. Glassy ones have 0.15 to 0.4 of it, and some lie between.", "The hybrid's gaps of these glasses can miss those of real films by about 2 eV either way. Silica's is 9.9 eV against a measured 8.9 (Afanas'ev and Stesmans, 2000), and MgO's barriers on GaN are 2.3 eV for holes and 0.1 for electrons, against a measured 1.2 and 2.8 (Supardan and colleagues, 2019)."], "quench_ps": 14.4, "partly_crystallised": false, "density_g_cm3": 2.301, "optical_permittivity_zz": 2.604, "gap_ev": {"r2scan": 2.73, "hse06": 4.021, "dielectric_dependent_pbe0": 6.184, "dielectric_dependent_pbe0_with_vibrations": 6.045}, "cations": {"P": {"anions_around": 4.0, "median_bond_angstrom": 1.542}, "Ti": {"anions_around": 5.5, "median_bond_angstrom": 1.918}}, "largest_force_left_ev_angstrom": 0.038, "structure_from_learned_potential": {"lattice_angstrom": [[11.988, 0.0, 0.0], [0.0, 11.988, 0.0], [0.0, 0.0, 11.988]], "sites_fractional": [["Ti", 0.5276, 0.1715, 0.8555], ["P", 0.5763, 0.9419, 0.5412], ["Ti", 0.747, 0.8033, 0.7079], ["O", 0.629, 0.4687, 0.7708], ["P", 0.1223, 0.6396, 0.0616], ["O", 0.1142, 0.6764, 0.4706], ["P", 0.4409, 0.3168, 0.6278], ["O", 0.7307, 0.079, 0.3086], ["O", 0.7649, 0.3951, 0.1655], ["O", 0.1972, 0.2836, 0.8227], ["O", 0.6467, 0.6753, 0.2206], ["Ti", 0.1432, 0.4255, 0.8815], ["O", 0.1241, 0.0305, 0.3598], ["O", 0.3475, 0.0447, 0.0872], ["O", 0.4369, 0.8508, 0.8219], ["O", 0.3099, 0.4598, 0.1889], ["O", 0.8862, 0.7928, 0.8207], ["O", 0.7229, 0.3681, 0.5914], ["P", 0.044, 0.0317, 0.9339], ["Ti", 0.6904, 0.3233, 0.7525], ["P", 0.2738, 0.2044, 0.7633], ["P", 0.6981, 0.0623, 0.7028], ["O", 0.8628, 0.2399, 0.2826], ["O", 0.6876, 0.6588, 0.7078], ["O", 0.9964, 0.6548, 0.0406], ["O", 0.3499, 0.6688, 0.185], ["O", 0.5191, 0.856, 0.215], ["P", 0.6209, 0.7841, 0.1754], ["Ti", 0.2367, 0.3248, 0.1519], ["O", 0.2649, 0.5726, 0.3562], ["O", 0.9697, 0.475, 0.9358], ["O", 0.0655, 0.2169, 0.4443], ["O", 0.9192, 0.0719, 0.3978], ["O", 0.4706, 0.3132, 0.5102], ["O", 0.1278, 0.4634, 0.4656], ["O", 0.6344, 0.052, 0.585], ["P", 0.0834, 0.8634, 0.1072], ["O", 0.1787, 0.3604, 0.0228], ["P", 0.4437, 0.1362, 0.1131], ["Ti", 0.1381, 0.9741, 0.6778], ["O", 0.3273, 0.2475, 0.6512], ["O", 0.0457, 0.8434, 0.6696], ["O", 0.2443, 0.9487, 0.5611], ["O", 0.7496, 0.3897, 0.3797], ["Ti", 0.0508, 0.3601, 0.3868], ["P", 0.2182, 0.0611, 0.089], ["O", 0.5308, 0.2571, 0.7069], ["O", 0.2365, 0.4885, 0.7887], ["O", 0.6342, 0.271, 0.8829], ["O", 0.7768, 0.6774, 0.9732], ["P", 0.9191, 0.436, 0.8211], ["O", 0.3636, 0.8321, 0.4222], ["O", 0.1781, 0.0561, 0.9652], ["O", 0.7507, 0.1755, 0.7039], ["O", 0.0257, 0.4041, 0.7609], ["O", 0.0043, 0.8356, 0.1932], ["O", 0.0489, 0.0472, 0.5621], ["O", 0.7765, 0.2072, 0.4691], ["O", 0.6294, 0.8437, 0.5998], ["O", 0.4161, 0.4273, 0.685], ["P", 0.0548, 0.088, 0.4409], ["O", 0.0404, 0.0093, 0.8115], ["O", 0.1401, 0.342, 0.2683], ["P", 0.9678, 0.7612, 0.7206], ["Ti", 0.6073, 0.9756, 0.2668], ["P", 0.6652, 0.7293, 0.9401], ["O", 0.777, 0.9644, 0.7093], ["O", 0.873, 0.743, 0.6328], ["O", 0.6769, 0.8188, 0.8521], ["O", 0.234, 0.8866, 0.7715], ["O", 0.1851, 0.1629, 0.1493], ["O", 0.358, 0.7908, 0.6309], ["P", 0.3448, 0.877, 0.5328], ["Ti", 0.9167, 0.6409, 0.9059], ["P", 0.5965, 0.5906, 0.764], ["O", 0.5124, 0.0885, 0.209], ["O", 0.9731, 0.1141, 0.9875], ["O", 0.275, 0.5704, 0.5612], ["O", 0.1642, 0.766, 0.0629], ["O", 0.6023, 0.7798, 0.0398], ["O", 0.9163, 0.3641, 0.5032], ["O", 0.7085, 0.883, 0.1927], ["O", 0.1481, 0.5945, 0.1814], ["O", 0.3719, 0.1758, 0.8416], ["O", 0.8321, 0.3439, 0.8182], ["P", 0.8255, 0.3749, 0.2676], ["P", 0.8216, 0.1451, 0.3617], ["P", 0.2804, 0.5789, 0.2262], ["O", 0.2988, 0.6891, 0.7916], ["O", 0.0276, 0.6656, 0.7828], ["O", 0.1757, 0.952, 0.1442], ["O", 0.5153, 0.134, 0.0087], ["O", 0.594, 0.9388, 0.4168], ["O", 0.2122, 0.1033, 0.7251], ["O", 0.1756, 0.5722, 0.9721], ["P", 0.795, 0.3393, 0.4944], ["P", 0.3364, 0.8096, 0.7655], ["O", 0.6057, 0.0529, 0.792], ["O", 0.0351, 0.9097, 0.9934], ["P", 0.1875, 0.58, 0.4652], ["O", 0.9376, 0.429, 0.292], ["Ti", 0.3332, 0.5629, 0.7009], ["O", 0.3878, 0.2453, 0.1379], ["O", 0.4522, 0.9617, 0.568], ["O", 0.5905, 0.632, 0.8926], ["O", 0.4872, 0.6173, 0.7118], ["O", 0.8551, 0.5447, 0.7926]]}, "structure_after_r2scan": {"lattice_angstrom": [[11.977, 0.502, -0.387], [0.502, 12.091, -0.286], [-0.387, -0.286, 11.801]], "sites_fractional": [["Ti", 0.5462, 0.1944, 0.8632], ["P", 0.5516, 0.9509, 0.5358], ["Ti", 0.7354, 0.7978, 0.6851], ["O", 0.6441, 0.4721, 0.7652], ["P", 0.1346, 0.6554, 0.0492], ["O", 0.0628, 0.6867, 0.5042], ["P", 0.4351, 0.2976, 0.6171], ["O", 0.7408, 0.0334, 0.3451], ["O", 0.7111, 0.3366, 0.1509], ["O", 0.1969, 0.2712, 0.8288], ["O", 0.6161, 0.6666, 0.1803], ["Ti", 0.1636, 0.4247, 0.8795], ["O", 0.1604, 0.0318, 0.3746], ["O", 0.378, 0.0687, 0.0738], ["O", 0.38, 0.8029, 0.9239], ["O", 0.2949, 0.467, 0.2291], ["O", 0.8786, 0.7956, 0.8031], ["O", 0.7121, 0.3488, 0.5813], ["P", 0.058, 0.0584, 0.9399], ["Ti", 0.7081, 0.3237, 0.7502], ["P", 0.2838, 0.1972, 0.7674], ["P", 0.6925, 0.0612, 0.701], ["O", 0.83, 0.1893, 0.2654], ["O", 0.6731, 0.6571, 0.687], ["O", 0.0104, 0.6849, 0.0152], ["O", 0.3383, 0.6712, 0.234], ["O", 0.5143, 0.8711, 0.1904], ["P", 0.6129, 0.7834, 0.1593], ["Ti", 0.2382, 0.3346, 0.1673], ["O", 0.2098, 0.6008, 0.3729], ["O", 0.9868, 0.4858, 0.921], ["O", 0.0524, 0.2158, 0.4269], ["O", 0.9462, 0.0483, 0.3839], ["O", 0.461, 0.2415, 0.5088], ["O", 0.0756, 0.4803, 0.4481], ["O", 0.6087, 0.0556, 0.5883], ["P", 0.1219, 0.8845, 0.1007], ["O", 0.1921, 0.3692, 0.0289], ["P", 0.4652, 0.1602, 0.118], ["Ti", 0.1348, 0.976, 0.6888], ["O", 0.3206, 0.2557, 0.6618], ["O", 0.0213, 0.8678, 0.6692], ["O", 0.2365, 0.9054, 0.5847], ["O", 0.7234, 0.3466, 0.3679], ["Ti", 0.0254, 0.3574, 0.371], ["P", 0.2491, 0.0746, 0.0892], ["O", 0.5279, 0.2698, 0.7176], ["O", 0.2748, 0.464, 0.7998], ["O", 0.6642, 0.2794, 0.8815], ["O", 0.7882, 0.6891, 0.9521], ["P", 0.9384, 0.4437, 0.8008], ["O", 0.3887, 0.7622, 0.5109], ["O", 0.1918, 0.0812, 0.9676], ["O", 0.7495, 0.1664, 0.6991], ["O", 0.0478, 0.4119, 0.7449], ["O", 0.0495, 0.8743, 0.1916], ["O", 0.0651, 0.0628, 0.5648], ["O", 0.8078, 0.1868, 0.4754], ["O", 0.6189, 0.8471, 0.5757], ["O", 0.4132, 0.423, 0.6232], ["P", 0.0718, 0.0877, 0.4393], ["O", 0.0458, 0.0457, 0.8128], ["O", 0.1216, 0.3492, 0.2615], ["P", 0.9625, 0.7715, 0.7016], ["Ti", 0.6067, 0.9705, 0.2713], ["P", 0.6711, 0.7429, 0.9218], ["O", 0.7683, 0.9561, 0.6958], ["O", 0.8652, 0.7476, 0.6104], ["O", 0.6673, 0.8258, 0.8298], ["O", 0.2116, 0.8822, 0.8007], ["O", 0.2129, 0.1685, 0.1669], ["O", 0.3963, 0.8377, 0.7181], ["P", 0.3565, 0.8541, 0.5888], ["Ti", 0.9257, 0.6536, 0.8806], ["P", 0.5966, 0.5911, 0.7518], ["O", 0.5386, 0.1025, 0.2122], ["O", 0.9845, 0.1362, 0.0036], ["O", 0.2256, 0.5544, 0.5733], ["O", 0.1868, 0.772, 0.0553], ["O", 0.6189, 0.8049, 0.0239], ["O", 0.8982, 0.3701, 0.4945], ["O", 0.7077, 0.8554, 0.2155], ["O", 0.1425, 0.612, 0.1716], ["O", 0.39, 0.1788, 0.8469], ["O", 0.8583, 0.3511, 0.7942], ["P", 0.7863, 0.3217, 0.2504], ["P", 0.8311, 0.1111, 0.3662], ["P", 0.2601, 0.5905, 0.2537], ["O", 0.2821, 0.6856, 0.7648], ["O", 0.0326, 0.6763, 0.7606], ["O", 0.2267, 0.9584, 0.1304], ["O", 0.5381, 0.1707, 0.02], ["O", 0.5457, 0.9574, 0.4086], ["O", 0.2405, 0.0888, 0.7256], ["O", 0.19, 0.5777, 0.9647], ["P", 0.7881, 0.3219, 0.4872], ["P", 0.3171, 0.8001, 0.8138], ["O", 0.615, 0.064, 0.801], ["O", 0.0655, 0.9334, 0.9868], ["P", 0.1359, 0.5877, 0.4779], ["O", 0.8965, 0.3769, 0.2665], ["Ti", 0.327, 0.5479, 0.6942], ["O", 0.3989, 0.2644, 0.1547], ["O", 0.4309, 0.9622, 0.5745], ["O", 0.598, 0.6453, 0.8799], ["O", 0.4773, 0.6036, 0.7082], ["O", 0.8682, 0.5508, 0.766]]}, "run_times": ["r²SCAN and HSE06 on the channel's crystal in our DFT code (8 atoms): 8 s on 16 vCPUs (Intel Xeon).", "melt, quench and vibrations of the glass with PET-MAD, 6 runs (107 atoms): 1,302 to 2,799 s each on 4 vCPUs (AMD EPYC, Intel Xeon).", "r²SCAN relaxation of the glass in our DFT code, 6 runs (107 atoms): 359 to 962 s each on 16 vCPUs (AMD EPYC).", "levels of the glass in our DFT code, once with HSE06 and twice with dielectric-dependent PBE0, 6 runs (107 atoms): 219 to 554 s each on 16 vCPUs (AMD EPYC, Intel Xeon).", "melt and quench of the insulator on the channel with PET-MAD, 10 runs (284 atoms): 1,293 to 3,192 s each on 16 vCPUs (AMD EPYC).", "r²SCAN relaxation of the stack in our DFT code, 10 runs (380 atoms): 332 to 825 s each on 16 vCPUs (AMD EPYC, Intel Xeon)."]}